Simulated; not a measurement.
{"formula": "RbMgAsI6", "space_group": "P312", "property": "point defect", "of": {"defect": "I vacancy"}, "method": {"name": "DD-RSH-CAM supercell at one k-point, with the atoms held where r²SCAN+rVV10 left them after a search in PBEsol, and corrected for its size", "program": "VASP 6.6.1, with our DFT code for the band gap and the permittivities, and pydefect 0.10.1 for the correction", "known_error": "Seven anion vacancies' levels were 0.2 eV from measured ones on average."}, "notes": ["Charges from +1 to −1 were calculated, in a supercell of 54 atoms whose images lie 12.9 Å apart. There, at one mean-value k-point, away from Γ, VASP relaxed eight defect structures with PBEsol, and then, with r²SCAN+rVV10, the best at each charge that the defect held. A relaxation stops, often at its first step in the second functional, once it is predicted to gain under 4 meV more in the first or 8 meV in the second, and that gain is counted. One that runs out of steps may have up to 50 meV left. The size correction (after Kumagai and Oba) uses a static permittivity of 5.6 to 13.1 by axis.", "Only the nearest neighbours are listed, so longer bonds may be left out.", "The remaining notes are on the crystal's structure and ground state.", "The gap of a halide in r²SCAN+rVV10 is typically 25 to 35% too narrow, by our tests.", "With spin–orbit coupling a gap in r²SCAN+rVV10 is usually too narrow, so it needn't be nearer the real one than the gap without."], "caution": "Some of these results are doubtful; see the notes after them.", "structure": {"cell": {"a": 7.432, "c": 7.933}, "sites": [["Rb", "1a", 0, 0, 0], ["Mg", "1d", "1/3", "2/3", 0.5], ["As", "1f", "2/3", "1/3", 0.5], ["I", "6l", 0.3695, 0.003, 0.7104]], "relaxed_in": "r²SCAN+rVV10", "starting_structure": "a calculated one from the Alexandria database"}, "values": {"host_band_gap_eV": 4.02, "stable_charges": [1, 0, -1], "transition_levels": [{"charges": "+1/0", "above_valence_band_eV": 2.14, "below_conduction_band_eV": 1.88}, {"charges": "0/-1", "above_valence_band_eV": 2.74, "below_conduction_band_eV": 1.28}]}, "ground_state": {"method": "r²SCAN+rVV10", "program": "our DFT code", "energy_above_hull_meV_per_atom": 56, "magnetic_order": "none"}, "notes_on_the_results": {"notes": ["VASP then ran DD-RSH-CAM on three of the defect's structures and on the perfect cell, with the atoms held. Those are the states that were stable in r²SCAN or might become so, and the hybrid hasn't tested any other charge. The valence-band top is the perfect cell's highest level, moved by r²SCAN's step from its k-point to the true top, and the gap of 4.0 eV is DD-RSH-CAM's by our DFT code. These values leave out spin–orbit coupling, which narrows the ground state's gap by 0.27 eV. DD-RSH-CAM's share of exact exchange falls from 100% at short range to 23% at long range, which is the inverse of the crystal's electronic permittivity, and is half way between at 0.4 Å.", "As the Fermi level rises through the gap, the defect's charge goes from +1 to 0, then −1. (+1/0) lies 2.14 eV above the valence-band top and 1.88 eV below the conduction-band bottom. (0/−1) lies 2.74 eV above the valence-band top and 1.28 eV below the conduction-band bottom.", "Counting from the valence-band top, the study from r²SCAN+rVV10's energies, in HSE06's gap of 3.2 eV, has (+1/0) at 1.55 eV; (0/−1) at 2.29 eV. That puts (+1/0) 1.67 eV and (0/−1) 0.92 eV below HSE06's conduction-band bottom.", "At a charge of +1, its nearest As (at first 2.88 Å away) moves about 0.3 Å outwards, and its nearest Mg (at first 2.90 Å away) moves about 0.45 Å outwards. At a charge of 0, with one unpaired electron and 78% of the atoms' spin on one As, one Rb atom nearby moves 1.3 Å towards the site, and then has 7 I at 3.69 to 4.36 Å. At a charge of −1, one Rb atom nearby moves 1.8 Å towards the site, and then has 1 As at 3.66 Å, 7 I at 3.75 to 4.35 Å and 1 Mg at 4.64 Å.", "At a charge of 0 and −1 at least one starting structure didn't settle, or rearranged the whole cell, and is left out.", "In the study in r²SCAN, the last electron at a charge of −1 is bound hardly more deeply, if at all, than one that traps itself in the perfect crystal, which gains 0.84 eV with its self-interaction avoided. So it may belong or pass to the host, and that charge may not be stable."]}, "run_times": {"this_property": ["Our DFT code, r²SCAN DFPT permittivity and Born charges with their ground state (9 atoms, 4×4×4 k-mesh, further k-points of its own for the field's response): 33 s on 16 vCPUs (Intel Xeon).", "Our DFT code, RPA@r²SCAN dielectric matrix at one q-point with its ground state (9 atoms, 4 k-points, 1,583 empty bands, 150 eV screening cutoff): 83 s on 16 vCPUs (Intel Xeon).", "Our DFT code, DD-RSH-CAM single point (9 atoms, 3×3×3 k-mesh): 84 s on 16 vCPUs (Intel Xeon).", "Our DFT code, DD-RSH-CAM's screened stand-in single point with band energies (9 atoms, 3×3×3 k-mesh, bands at 4 k-points): 3.2 min on 16 vCPUs (Intel Xeon).", "Our DFT code, r²SCAN single point, 2 runs (9 atoms): 11 s (3×3×3 k-mesh) and 23 s (5×5×5 k-mesh) on 4 vCPUs (Intel Xeon).", "Our DFT code, r²SCAN single point with band energies, 4 runs (9 atoms): from 13 s (4×4×4 k-mesh, bands at 4 k-points) to 30 s (3×3×3 k-mesh, bands at 36 k-points) on 4 vCPUs (Intel Xeon), summing to 1.7 min.", "Our DFT code, HSE06 single point with band energies (9 atoms, 3×3×3 k-mesh, bands at 4 k-points): 74 s on 16 vCPUs (Intel Xeon).", "Our DFT code, r²SCAN DFPT Γ-point phonons, permittivity and Born charges with their ground state (9 atoms, 4×4×4 k-mesh, further k-points of its own for the field's response): 75 s on 16 vCPUs (Intel Xeon).", "pydefect, finite-size charge corrections, 9 runs: 2 to 3 s each on 4 vCPUs, summing to 21 s.", "Its runs, timed or not, include those on the perfect crystal, and the semilocal search for the defect's structures."]}}